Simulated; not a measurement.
{"series": "Responses to fields and strains: HfO2 with 1 Sn on cation sites and n uncompensated anion vacancies, in a cell of 32 formula units, stress-free", "what_changes": "the number n", "about": "These values are gathered from the members' own records, and the series may have further members that aren't given here. A pair of members is compared in the methods that have both. The methods disagree on it if two put it in opposite orders, each by more than any stated margin, and it's otherwise too close to tell if one is within that margin. Signs are counted likewise. A percentage is null where the mean size is within the margin. Agreement between methods doesn't show that they're right.", "quantities": [{"quantity": "the polar phase's mean static permittivity", "methods_and_checks": ["DFT, for one domain at 0 K, from structures that the learned potential PET-MAD proposed. Each functional has its own relaxations. Against measurements, the static permittivity of stress-free cells in r²SCAN+rVV10 had errors of −31 to +145% (8 values) in HfO2 and its alloys and −11 to +27% (6 values) in ZrO2 and its alloys."], "members": [{"member": "n = 0 (Hf31SnO64)", "r²SCAN+rVV10": 20.9, "r²SCAN": 21.6, "PBEsol": 22.2, "LDA": 21.0, "HSE06": 20.9}, {"member": "n = 1 (Hf31SnO63)", "r²SCAN+rVV10": 21.5, "r²SCAN": 22.2, "PBEsol": 22.9, "LDA": 21.7, "HSE06": 21.4}, {"member": "n = 2 (Hf31SnO62)", "r²SCAN+rVV10": 21.6, "r²SCAN": 22.3, "PBEsol": 23.0, "LDA": 21.8, "HSE06": 21.5}], "agreement": {"margin": 0.2, "all methods": {"on_each_member's_sign": {"agree": 3, "disagree": 0}, "on_each_pair's_order": {"agree": 2, "disagree": 0, "too_close_to_tell": 1}}, "r²SCAN against r²SCAN+rVV10": {"on_each_member's_sign": {"agree": 3, "disagree": 0}, "on_each_pair's_order": {"agree": 2, "disagree": 0, "too_close_to_tell": 1}, "mean_difference": 0.7, "mean_absolute_difference_as_percent_of_the_mean_size": 3.3, "mean_absolute_difference_in_changes_between_members_as_percent_of_their_mean_size": 0.0}, "PBEsol against r²SCAN+rVV10": {"on_each_member's_sign": {"agree": 3, "disagree": 0}, "on_each_pair's_order": {"agree": 2, "disagree": 0, "too_close_to_tell": 1}, "mean_difference": 1.37, "mean_absolute_difference_as_percent_of_the_mean_size": 6.4, "mean_absolute_difference_in_changes_between_members_as_percent_of_their_mean_size": 14.3}, "LDA against r²SCAN+rVV10": {"on_each_member's_sign": {"agree": 3, "disagree": 0}, "on_each_pair's_order": {"agree": 2, "disagree": 0, "too_close_to_tell": 1}, "mean_difference": 0.167, "mean_absolute_difference_as_percent_of_the_mean_size": 0.8, "mean_absolute_difference_in_changes_between_members_as_percent_of_their_mean_size": 14.3}, "HSE06 against r²SCAN+rVV10": {"on_each_member's_sign": {"agree": 3, "disagree": 0}, "on_each_pair's_order": {"agree": 2, "disagree": 0, "too_close_to_tell": 1}, "mean_difference": -0.0667, "mean_absolute_difference_as_percent_of_the_mean_size": 0.3, "mean_absolute_difference_in_changes_between_members_as_percent_of_their_mean_size": 14.3}}}, {"quantity": "the polar phase's e33, in C/m²", "methods_and_checks": ["DFT, for one domain at 0 K, from structures that the learned potential PET-MAD proposed. Each functional has its own relaxations. Signs are for an axis along the polarisation, as counted from the fluorite structure. This quantity wasn't checked against measurements in HfO2 or ZrO2."], "members": [{"member": "n = 0 (Hf31SnO64)", "r²SCAN+rVV10": -1.49, "r²SCAN": -1.42, "PBEsol": -1.43, "LDA": -1.53, "HSE06": -1.5}, {"member": "n = 1 (Hf31SnO63)", "r²SCAN+rVV10": -1.31, "r²SCAN": -1.17, "PBEsol": -1.24, "LDA": -1.39, "HSE06": -1.18}, {"member": "n = 2 (Hf31SnO62)", "r²SCAN+rVV10": -1.3, "r²SCAN": -1.19, "PBEsol": -1.26, "LDA": -1.39, "HSE06": -1.21}], "agreement": {"margin": 0.015, "all methods": {"on_each_member's_sign": {"agree": 3, "disagree": 0}, "on_each_pair's_order": {"agree": 2, "disagree": 0, "too_close_to_tell": 1}}, "r²SCAN against r²SCAN+rVV10": {"on_each_member's_sign": {"agree": 3, "disagree": 0}, "on_each_pair's_order": {"agree": 2, "disagree": 0, "too_close_to_tell": 1}, "mean_difference": 0.107, "mean_absolute_difference_as_percent_of_the_mean_size": 7.8, "mean_absolute_difference_in_changes_between_members_as_percent_of_their_mean_size": 36.8}, "PBEsol against r²SCAN+rVV10": {"on_each_member's_sign": {"agree": 3, "disagree": 0}, "on_each_pair's_order": {"agree": 2, "disagree": 0, "too_close_to_tell": 1}, "mean_difference": 0.0567, "mean_absolute_difference_as_percent_of_the_mean_size": 4.1, "mean_absolute_difference_in_changes_between_members_as_percent_of_their_mean_size": 15.8}, "LDA against r²SCAN+rVV10": {"on_each_member's_sign": {"agree": 3, "disagree": 0}, "on_each_pair's_order": {"agree": 2, "disagree": 0, "too_close_to_tell": 1}, "mean_difference": -0.07, "mean_absolute_difference_as_percent_of_the_mean_size": 5.1, "mean_absolute_difference_in_changes_between_members_as_percent_of_their_mean_size": 26.3}, "HSE06 against r²SCAN+rVV10": {"on_each_member's_sign": {"agree": 3, "disagree": 0}, "on_each_pair's_order": {"agree": 2, "disagree": 0, "too_close_to_tell": 1}, "mean_difference": 0.07, "mean_absolute_difference_as_percent_of_the_mean_size": 5.6, "mean_absolute_difference_in_changes_between_members_as_percent_of_their_mean_size": 73.7}}}, {"quantity": "the polar phase's d33 with its plane clamped, in pm/V", "methods_and_checks": ["DFT, for one domain at 0 K, from structures that the learned potential PET-MAD proposed. Each functional has its own relaxations. Signs are for an axis along the polarisation, as counted from the fluorite structure. This quantity wasn't checked against measurements in HfO2 or ZrO2."], "members": [{"member": "n = 0 (Hf31SnO64)", "r²SCAN+rVV10": -3.69, "r²SCAN": -3.53, "PBEsol": -3.69, "LDA": -3.8, "HSE06": -3.7}, {"member": "n = 1 (Hf31SnO63)", "r²SCAN+rVV10": -3.34, "r²SCAN": -2.99, "PBEsol": -3.33, "LDA": -3.59, "HSE06": -2.98}, {"member": "n = 2 (Hf31SnO62)", "r²SCAN+rVV10": -3.32, "r²SCAN": -3.04, "PBEsol": -3.38, "LDA": -3.58, "HSE06": -3.07}], "agreement": {"margin": 0.05, "all methods": {"on_each_member's_sign": {"agree": 3, "disagree": 0}, "on_each_pair's_order": {"agree": 2, "disagree": 0, "too_close_to_tell": 1}}, "r²SCAN against r²SCAN+rVV10": {"on_each_member's_sign": {"agree": 3, "disagree": 0}, "on_each_pair's_order": {"agree": 2, "disagree": 0, "too_close_to_tell": 1}, "mean_difference": 0.263, "mean_absolute_difference_as_percent_of_the_mean_size": 7.6, "mean_absolute_difference_in_changes_between_members_as_percent_of_their_mean_size": 51.4}, "PBEsol against r²SCAN+rVV10": {"on_each_member's_sign": {"agree": 3, "disagree": 0}, "on_each_pair's_order": {"agree": 2, "disagree": 0, "too_close_to_tell": 1}, "mean_difference": -0.0167, "mean_absolute_difference_as_percent_of_the_mean_size": 0.7, "mean_absolute_difference_in_changes_between_members_as_percent_of_their_mean_size": 18.9}, "LDA against r²SCAN+rVV10": {"on_each_member's_sign": {"agree": 3, "disagree": 0}, "on_each_pair's_order": {"agree": 2, "disagree": 0, "too_close_to_tell": 1}, "mean_difference": -0.207, "mean_absolute_difference_as_percent_of_the_mean_size": 6.0, "mean_absolute_difference_in_changes_between_members_as_percent_of_their_mean_size": 40.5}, "HSE06 against r²SCAN+rVV10": {"on_each_member's_sign": {"agree": 3, "disagree": 0}, "on_each_pair's_order": {"agree": 2, "disagree": 0, "too_close_to_tell": 1}, "mean_difference": 0.2, "mean_absolute_difference_as_percent_of_the_mean_size": 6.0, "mean_absolute_difference_in_changes_between_members_as_percent_of_their_mean_size": 100.0}}}, {"quantity": "the tetragonal phase's mean static permittivity", "methods_and_checks": ["DFT, for one domain at 0 K, from structures that the learned potential PET-MAD proposed. Each functional has its own relaxations. Against measurements, the static permittivity of stress-free cells in r²SCAN+rVV10 had errors of −31 to +145% (8 values) in HfO2 and its alloys and −11 to +27% (6 values) in ZrO2 and its alloys."], "members": [{"member": "n = 0 (Hf31SnO64)", "note": "Its own record lists a doubt. The tetragonal phase's atoms moved further after its cell was relaxed, which leaves a stress of 0.4 GPa in r²SCAN.", "r²SCAN+rVV10": 88.2, "r²SCAN": 140.9, "PBEsol": 90.6, "LDA": 59.7, "HSE06": 113.3}, {"member": "n = 1 (Hf31SnO63)", "note": "Its own record lists a doubt. In r²SCAN+rVV10 the tetragonal cell would deform if it were wholly free, so its permittivity is only that of a held cell. The other methods weren't tested for that. The tetragonal phase's ions don't respond linearly to fields of ±1 MV/cm in r²SCAN+rVV10, so its linear values may hold only for much smaller ones.", "LDA": 58.3}, {"member": "n = 2 (Hf31SnO62)", "note": "In r²SCAN, PBEsol and HSE06 the tetragonal cell has distorted with the cell's own period, and only 39% of the Hf and Zr that could have eight bonds keep them. That can halve its permittivity. The other methods are in a less distorted form. In r²SCAN+rVV10 the tetragonal cell would deform if it were wholly free, so its permittivity is only that of a held cell. The other methods weren't tested for that. The tetragonal phase's ions don't respond linearly to fields of ±1 MV/cm in r²SCAN+rVV10, so its linear values may hold only for much smaller ones. The tetragonal phase's atoms moved further after its cell was relaxed, which leaves a stress of 0.4 GPa in PBEsol.", "PBEsol": 30.0, "LDA": 55.4, "HSE06": 27.7}]}, {"quantity": "the monoclinic phase's mean static permittivity", "methods_and_checks": ["DFT, for one domain at 0 K, from structures that the learned potential PET-MAD proposed. Each functional has its own relaxations. Against measurements, the static permittivity of stress-free cells in r²SCAN+rVV10 had errors of −31 to +145% (8 values) in HfO2 and its alloys and −11 to +27% (6 values) in ZrO2 and its alloys."], "members": [{"member": "n = 0 (Hf31SnO64)", "r²SCAN+rVV10": 17.2, "r²SCAN": 17.6, "PBEsol": 18.2, "LDA": 17.4, "HSE06": 17.0}, {"member": "n = 1 (Hf31SnO63)", "r²SCAN+rVV10": 18.1, "r²SCAN": 18.4, "PBEsol": 19.0, "LDA": 18.2, "HSE06": 17.7}, {"member": "n = 2 (Hf31SnO62)", "r²SCAN+rVV10": 17.6, "r²SCAN": 18.0, "PBEsol": 18.6, "LDA": 17.8, "HSE06": 17.4}], "agreement": {"margin": 0.2, "all methods": {"on_each_member's_sign": {"agree": 3, "disagree": 0}, "on_each_pair's_order": {"agree": 3, "disagree": 0}}, "r²SCAN against r²SCAN+rVV10": {"on_each_member's_sign": {"agree": 3, "disagree": 0}, "on_each_pair's_order": {"agree": 3, "disagree": 0}, "mean_difference": 0.367, "mean_absolute_difference_as_percent_of_the_mean_size": 2.1, "mean_absolute_difference_in_changes_between_members_as_percent_of_their_mean_size": 11.1}, "PBEsol against r²SCAN+rVV10": {"on_each_member's_sign": {"agree": 3, "disagree": 0}, "on_each_pair's_order": {"agree": 3, "disagree": 0}, "mean_difference": 0.967, "mean_absolute_difference_as_percent_of_the_mean_size": 5.5, "mean_absolute_difference_in_changes_between_members_as_percent_of_their_mean_size": 11.1}, "LDA against r²SCAN+rVV10": {"on_each_member's_sign": {"agree": 3, "disagree": 0}, "on_each_pair's_order": {"agree": 3, "disagree": 0}, "mean_difference": 0.167, "mean_absolute_difference_as_percent_of_the_mean_size": 0.9, "mean_absolute_difference_in_changes_between_members_as_percent_of_their_mean_size": 11.1}, "HSE06 against r²SCAN+rVV10": {"on_each_member's_sign": {"agree": 3, "disagree": 0}, "on_each_pair's_order": {"agree": 3, "disagree": 0}, "mean_difference": -0.267, "mean_absolute_difference_as_percent_of_the_mean_size": 1.5, "mean_absolute_difference_in_changes_between_members_as_percent_of_their_mean_size": 22.2}}}]}